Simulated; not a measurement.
{"formula": "CoInF5", "space_group": "C2/c", "property": "relaxed structure and formation energy", "method": {"name": "r²SCAN+U (U = 2.3 eV on Co)", "program": "dft", "known_error": "On oxides and halides with a U in our tests, it missed measured formation enthalpies by 0.03 eV per atom and volumes by 1% on average. Its competing phases and elements may have used any of our builds. Put on one zero, their energies agreed within 0.13 meV per atom in nine of ten, but about one magnetic run in fifty ended in another state."}, "notes": ["A learned potential took the relaxation's first steps, and DFT finished it. No distortion of lower symmetry was looked for, except any that an order of spins or orbitals brings, so the crystal may be unstable against one.", "The hull is built from a list of measured and predicted phases of these elements, in the same method. Most of those were relaxed by a learned potential and then loosely by DFT, which in a few left the potential's cell as it was.", "The energies of the metals with a U, and of O₂, F₂ and Cl₂, each have a shift that is fitted to measured formation enthalpies.", "In our tests on fluorides of Cr and Co, the method favoured the metal's higher valence by about 0.2 eV per metal atom, which bears on the energy above the hull.", "A label such as F1 counts that element's sites, in the structure's order.", "The formation energy is relative to Co's fitted energy, tetragonal In and F₂'s fitted energy.", "Our list of phases has no other structure of this formula, so none was compared.", "Its gap is called direct or indirect in the zone of the magnetic cell, which is twice as large as the crystal's primitive cell and folds its bands.", "In our tests on five chlorides and bromides, the gap in r²SCAN with a U was up to 1.5 eV too narrow. We have tested no fluoride, whose gap may be several eV too narrow.", "r²SCAN+U can choose the wrong magnetic order, or give one to a crystal that really has none."], "caution": "Some of these results are doubtful; see the notes after them.", "structure": {"cell": {"a": 8.71, "b": 6.543, "c": 7.299, "beta": 113.6}, "sites": [["Co", "4a", 0, 0, 0], ["In", "4e", 0, 0.4513, 0.25], ["F", "4e", 0, 0.1237, 0.25], ["F", "8f", 0.015, 0.3152, 0.9618], ["F", "8f", 0.2469, 0.0408, 0.6348]], "relaxed_in": "r²SCAN+U (U = 2.3 eV on Co)", "before_relaxation": {"source": "a calculated one from the Alexandria database", "space_group": "C2/c", "cell": {"a": 8.843, "b": 6.602, "c": 7.43, "beta": 114.05}, "sites": [["Co", "4a", 0, 0, 0], ["In", "4e", 0, 0.452, 0.25], ["F", "4e", 0, 0.1212, 0.25], ["F", "8f", 0.0145, 0.3139, 0.9623], ["F", "8f", 0.2467, 0.0373, 0.6329]]}}, "values": {"formation_energy_eV_per_atom": -2.592, "energy_above_hull_meV_per_atom": 32, "band_gap_eV": 2.9, "gap_is_direct": false, "least_direct_gap_eV": 2.94, "density_g_per_cm3": 4.68, "volume_Å3_per_atom": 13.61, "magnetic_order": "antiferromagnetic", "kind_of_order_is_decided_in_this_method": true, "net_moment_μB_per_formula_unit": 0.0, "dimensions_of_bonding": 3, "is_polar": false, "nearest_neighbours_Å": {"Co–F": 1.99, "In–F": 2.02}, "neighbours": {"Co": "6 F (2 at 1.99, 2 at 2.00 and 2 at 2.09 Å) [CoF₆ octahedron, angles 75 to 105°]", "In": "7 F (2 at 2.02, 3 at 2.14 and 2 at 2.34 Å) [distorted InF₇ pentagonal bipyramid]", "F1": "2 Co at 2.00 Å and 1 In at 2.14 Å", "F2": "1 Co at 2.09 Å and 2 In at 2.14 and 2.34 Å", "F3": "1 Co at 1.99 Å and 1 In at 2.02 Å (Co–F–In 172°)"}, "shortest_distances_of_other_pairs_Å": {"Co–In": 3.47, "Co–Co": 3.65, "In–In": 3.7}, "lowest_mixture_of_other_formulas": [{"formula": "InF3", "space_group": "R-3c", "share_of_atoms": 0.571, "formation_energy_eV_per_atom": -2.82, "structure_is_from": "the Materials Project"}, {"formula": "CoF2", "space_group": "P4_2/mnm", "share_of_atoms": 0.429, "formation_energy_eV_per_atom": -2.363, "structure_is_from": "the Materials Project"}], "energy_above_that_mixture_meV_per_atom": 32}, "notes_on_the_results": {"notes": ["Through its 6 F, Co shares edges with 2 In, and corners with 2 Co (Co–F–Co 132°) and 4 In. Through its 7 F, In shares edges with 2 Co and 2 In, and corners with 4 Co.", "Occupations of the d shells' natural orbitals, out of 1 for each spin, with U = 2.3 eV on Co: Co, majority 1.00 × 3, 0.99 × 2 and minority 1.00, 0.99, 0.09, 0.07, 0.03.", "The electrons with a U may settle in several states, and this is the lowest that a search found in this cell."]}, "run_times": {"relaxation_and_ground_state": ["The learned potential PET-OMat, first guess at the structure, which DFT may not use (14 atoms): 12 s on 4 vCPUs (AMD EPYC).", "r²SCAN+U single point, 7 runs (14 atoms): from 9 s (48 k-points, light settings) to 27 s (63 k-points, spin-polarised) on 4 vCPUs (AMD EPYC), summing to 2.2 min.", "r²SCAN+U single point, 12 runs (spin-polarised): from 8 s (28 atoms, 18 k-points, light settings) to 50 s (28 atoms, 128 k-points) on 16 vCPUs, summing to 3.3 min.", "r²SCAN+U search for the lowest filling of the orbitals, 2 runs (spin-polarised, light settings): 26 s (28 atoms, 8 k-points) and 2.8 min (14 atoms, 16 k-points) on 4 vCPUs (AMD EPYC).", "r²SCAN+U relaxation (14 atoms, 63 k-points, spin-polarised, 6 steps): 15 s on 16 vCPUs (AMD EPYC).", "r²SCAN+U single point with band energies, 2 runs (28 atoms, 128 k-points, spin-polarised): 53 s (bands at 29 k-points) and 77 s (bands at 110 k-points) on 16 vCPUs (AMD EPYC).", "Together these used 1.9 vCPU-hours."]}}